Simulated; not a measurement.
{"formula": "Pb2CrTaO6", "space_group": "Fm-3m", "property": "refractive index and optical absorption", "method": {"name": "r²SCAN+U by independent particles, moved to HSE06's gap, without excitons, local fields, phonons or spin–orbit coupling", "program": "dft", "known_error": "We have no test on magnets, and in our tests on 54 other crystals with direct gaps over 1.2 eV, it missed the refractive index measured below the gap by 3% on average."}, "notes": ["In a magnet one shift for all transitions is crude, and those within an ion's own shell, which colour many such crystals, are missing. Its magnetic order, with its orbitals, has less symmetry than the given structure, and so adds to any difference between polarisations. Domains, or warmth, would average that part out. If p, d or f levels of Pb form a band edge, spin–orbit coupling mixes them, which can brighten a weak or forbidden transition, though not one that parity forbids.", "Spin–orbit coupling, which is left out, narrows the band gap by an estimated 0.35 eV, and may move the onsets by as much.", "The onsets share the error of HSE06's gap. In our tests on 44 magnetic insulators of 3d metals, HSE06 missed the measured gap, mostly an edge of absorption, by 0.7 eV on average, and was usually too wide.", "The remaining notes are on the crystal's structure and ground state.", "In our tests on oxides, the gap in r²SCAN with a U missed measured ones by 0.5 eV on average, and was about as often too wide as too narrow.", "With spin–orbit coupling a gap in r²SCAN+U is usually too narrow, so it needn't be nearer the real one than the gap without.", "r²SCAN+U can choose the wrong magnetic order, or give one to a crystal that really has none."], "caution": "Some of these results are doubtful; see the notes after them.", "structure": {"cell": {"a": 7.946}, "sites": [["Pb", "8c", 0.25, 0.25, 0.25], ["Cr", "4a", 0, 0, 0], ["Ta", "4b", 0.5, 0.5, 0.5], ["O", "24e", 0.2503, 0, 0]], "relaxed_in": "r²SCAN+U (U = 1 eV on Cr)", "starting_structure": "a calculated one from the Alexandria database"}, "values": {"refractive_index_at_long_wavelengths": 2.45, "electronic_permittivity": 5.98, "refractive_index_at_589_nm": 2.54, "abbe_number": 23, "onset_of_direct_absorption_at_1_per_μm_eV": 4.18, "onset_above_band_gap_eV": 0.53, "onset_of_direct_absorption_at_10_per_μm_eV": 4.47, "direct_absorption_at_589_nm_per_μm": 0, "efficiency_of_an_ideal_solar_cell_0.5_μm_thick_by_direct_absorption_percent": 0.0}, "ground_state": {"method": "r²SCAN+U", "program": "dft", "energy_above_hull_meV_per_atom": 30, "magnetic_order": "antiferromagnetic"}, "notes_on_the_results": {"notes": ["Every transition is moved up by 1.03 eV, which makes the least direct gap 3.65 eV, as in HSE06. That is also its band gap.", "The transition across r²SCAN+U's least direct gap is forbidden or nearly so: its Kane energy 2|p|²/m is under 0.01 eV. The first transition at that point whose mean Kane energy is 1 eV or more lies 0.57 eV higher.", "Direct absorption that is under 1 per μm, but can still matter in a thick piece, begins at the least direct gap of 3.65 eV.", "The polarisations' onsets lie close together: their spread, from where one reaches 1 per μm to where all do, is 0.02 eV.", "Up to 11 eV, the mean ε₂, smoothed by 0.1 eV, has peaks of 4.0 at 5.0 eV, 14 at 6.5 eV and 9.7 at 8.1 eV.", "The order of its spins splits polarisations that the given structure makes alike, so the spread of the onsets is unsure, and the birefringence may owe something to that order."]}, "run_times": {"this_property": ["HSE06 single point (20 atoms, 32 k-points, spin-polarised): 14 s on 16 vCPUs (AMD EPYC).", "r²SCAN+U single point with independent-particle optics (20 atoms, 216 k-points, 168 bands, k·p interpolation between the k-points, spin-polarised): 90 s on 16 vCPUs (Intel Xeon).", "r²SCAN+U single point with independent-particle optics (20 atoms, 216 k-points, 1 k-point for the optics, 51 empty bands, spin-polarised): 36 s on 16 vCPUs (Intel Xeon).", "Together these used 37 vCPU-minutes."]}}